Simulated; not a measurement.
{"series": "Guests making the same hops into vacancies of amorphous Ru₅₀Zr₅₀, in which only the guest changes", "guest": "Ru", "host": "amorphous Ru₅₀Zr₅₀", "what": "One Ru atom on a site of Ru or Zr, hopping into a vacancy of that site's element beside it. A real glass needn't diffuse by vacancies, which can close up, above all when it's warm.", "method": "Plane-wave PAW DFT in our DFT code, in neutral cells at the host's own lattice, with a Gaussian smearing of 0.1 eV and no vibrational terms. r²SCAN relaxed the atoms to about 0.025 eV/Å, and ran climbing-image elastic bands to 0.06, at the one k-point (¼, ¼, ¼) and without the program's default test that a top has only one unstable direction. Its energies are single points with a search for lower electronic states, on a shifted 2×2×2 mesh, with a smooth cutoff centred on 510 eV, and are extrapolated to no smearing. PBEsol and RPBE have the same structures, scaled to the host's volume in that functional, with no relaxation or search of their own, so a very low barrier can come out negative. They start from r²SCAN's state, or for a foreign guest from V to Ni afresh, with a moment on it.", "search": "The learned potential PET-MAD-S 1.6 tried 24 random vacancies, each with up to three of its nearest like atoms. 14 stayed open at both ends of a hop with a barrier, and each took its easiest such hop. r²SCAN ran 12 of them for the host's own atom, and these are among those that it confirmed. So they aren't a fair sample of all its sites, and probably favour that atom over a guest. A guest starts from that atom's band. The potential also relaxed three bowed paths for it, and r²SCAN ran the lowest that went another way, if that was about as low. Other neighbours' hops, and the vacancy's way back round the guest, weren't tried.", "definitions": "The substitution energy is that of exchanging a host atom for the guest, with both elements as reservoirs. It and the binding count from any lower state to which the host relaxed once its atom was put back (host_settled_by_eV). A vacancy's formation energy is against its own element too. The binding is positive where the guest makes the vacancy cheaper to form. The barrier is the path's top over its start. The activation over the host's own atom is the guest's barrier, less that atom's on the same hop and less the binding. An element's reference is its crystal, relaxed in each functional: hexagonal close-packed Ru; hexagonal close-packed Zr. A rate is (kT/h) exp(−barrier/kT), with that prefactor assumed, for a guest that is already at the start. It ignores the hop back, and so is no rate of diffusion. Neighbours lie within 0.45 Å of the sum of the two covalent radii. Charges and volumes are Bader's, and are null where the program warned of unstable basins at or beside the guest, and for Be, whose charges proved erratic. Moments are Hirshfeld's, and in a host that is otherwise no magnet a small one on the cell alone may be an artefact. atoms_near lists those within 3.6 Å of the guest, by their x, y and z from it in Å. band is at the one k-point, and gives each image's distance of the guest from its start in Å, and its energy in eV. Of the other bands, an unfinished one was usually stopped as too high, so its top is no saddle, and one to no well ends under 0.05 eV below its top. band's_warnings are the program's own codes. estimated_change_at_a_relaxed_volume_eV comes from the pressures and the bulk modulus, and isn't included in any value.", "lab_check": "This missed its check. In 14 cases in glasses of metals alone, changes between guests in the main method's mean activation over the host's own atom were set against those in measured activation energies of diffusion (Hahn et al., 1987; Dörner and Mehrer, 1991; Sharma et al., 1994; Faupel et al., 2003). They were off by a mean of 0.28 eV, or 99% of their measured size, and 3 of the 6 over 0.3 eV had the right sign. No barrier, binding, substitution energy or vacancy's energy was checked by itself.", "known_errors": "Sites differ, and one guest's barriers in one host scatter by a median 60% of their mean. A missed path leaves a barrier too high. Twice as many bowed paths from another seed moved 48 barriers by a mean of 0.000 eV (0.0% of their mean size). Going from the one k-point to the mesh moved 1309 barriers of voids and vacancies by a mean of 0.05 eV (5% of their mean size), and a 3×3×3 mesh then moved 16 voids' barriers by a mean of 0.02 eV (1% of their mean size). VASP's r²SCAN, on the same structures, differed from 23 barriers by a mean of 0.005 eV (0.5% of their mean size). The test of a top's order left 13 voids' barriers unchanged, 12 of them in metallic glasses. Three more, in trial cells of nitrides, gave no comparison, as the repeat found a lower start. No larger cell was tried.", "the_host": {"cells": "3 periodic cells with no surface, chosen from four or five for a low energy and no strong Bragg peak, though so small a cell can be partly ordered or demixed. Learned potentials quenched them from the melt (NEP89, under 1 GPa, at about 7 and 30 K/ps; PET-MAD-S 1.6 at about 50 K/ps). The learned PET-MAD-S 1.6 annealed each briefly and kept whichever of 570 or more local disturbances, swaps of unlike atoms among them, lowered it, and r²SCAN relaxed it to about zero stress. Such a glass can still settle further, and a deposited film can be more porous, less pure or crystalline.", "atoms_in_a_cell": {"Ru": 50, "Zr": 50}, "in_r²SCAN_without_spin": {"density_g_cm3": 8.82, "one_cell's_rough_bulk_modulus_GPa": 170, "states_at_the_Fermi_level_per_eV_and_atom": 0.71}}, "over_the_hops": {"on_Ru_sites": {"barrier_eV": {"count": 3, "mean": {"r²SCAN": 1.0, "PBEsol": 1.02}, "r²SCAN's_range": [0.53, 1.46], "r²SCAN's_standard_error": 0.27, "methods'_agreement_beyond_0.05_eV": {"on_each_member's_sign": {"agree": 3, "disagree": 0}, "on_each_pair's_order": {"agree": 3, "disagree": 0}}}}, "on_Zr_sites": {"substitution_energy_eV": {"count": 1, "mean": {"r²SCAN": 1.95, "PBEsol": 1.91, "RPBE": 1.81}, "methods'_agreement_beyond_0.05_eV": {"on_each_member's_sign": {"agree": 1, "disagree": 0}}}, "binding_to_the_vacancy_eV": {"count": 1, "mean": {"r²SCAN": -0.16, "PBEsol": -0.1, "RPBE": -0.12}, "methods'_agreement_beyond_0.05_eV": {"on_each_member's_sign": {"agree": 1, "disagree": 0}}}, "barrier_eV": {"count": 1, "mean": {"r²SCAN": 0.62, "PBEsol": 0.72, "RPBE": 0.61}, "methods'_agreement_beyond_0.05_eV": {"on_each_member's_sign": {"agree": 1, "disagree": 0}}}, "activation_over_the_host's_own_atom_eV": {"count": 1, "mean": {"r²SCAN": 0.44, "PBEsol": 0.51, "RPBE": 0.4}, "methods'_agreement_beyond_0.05_eV": {"on_each_member's_sign": {"agree": 1, "disagree": 0}}}}}, "hops": [{"hop": 1, "cell": 1, "between_sites_of": "Ru", "barrier_eV": {"r²SCAN": 0.53, "PBEsol": 0.56, "RPBE": 0.5}, "end_over_start_eV": {"r²SCAN": 0.13, "PBEsol": 0.11, "RPBE": 0.1}, "vacancy's_formation_energy_with_no_guest_eV": {"r²SCAN": 1.42, "PBEsol": 1.46, "RPBE": 1.37}, "log10_of_the_hop's_rate_per_s": {"100 °C": {"r²SCAN": 5.8, "PBEsol": 5.3, "RPBE": 6.1, "spread": 0.8}, "400 °C": {"r²SCAN": 9.2, "PBEsol": 8.9, "RPBE": 9.4, "spread": 0.5}}, "in_r²SCAN": {"at_the_start": {"neighbours": {"Ru": {"count": 3, "shortest_Å": 2.71, "mean_Å": 2.8}, "Zr": {"count": 7, "shortest_Å": 2.65, "mean_Å": 2.92}}, "charge_e": -1.45, "volume_Å³": 23.6, "moment_μB": 0.0, "atoms_near": "Zr 0.78 2.37 -0.91; Ru -2.65 -0.59 0.09; Zr -0.84 -1.95 1.74; Zr -1.16 -0.07 -2.51; Ru -2.04 1.88 -0.63; Zr 2.26 -1.44 -0.96; Ru 1.94 -1.28 1.65; Zr 1.16 1.51 2.13; Zr -0.65 -2.70 -1.27; Zr -2.43 0.64 2.45"}, "at_the_top": {"neighbours": {"Ru": {"count": 1, "shortest_Å": 2.75, "mean_Å": 2.75}, "Zr": {"count": 8, "shortest_Å": 2.54, "mean_Å": 3.03}}, "charge_e": -1.53, "volume_Å³": 25.5, "moment_μB": 0.0, "atoms_near": "Zr -0.70 2.43 -0.23; Zr 1.47 -2.03 -0.50; Zr 0.43 0.27 -2.68; Ru 0.60 -1.53 2.21; Zr -0.20 1.28 2.73; Zr -2.50 -0.14 -1.70; Zr -1.70 -2.76 -0.56; Zr 3.27 0.52 -1.09; Ru 1.53 2.80 -1.45; Zr 2.78 0.30 2.24"}, "moving_most_across_the_top": "the guest", "at_the_end": {"neighbours": {"Ru": {"count": 4, "shortest_Å": 2.78, "mean_Å": 2.9}, "Zr": {"count": 6, "shortest_Å": 2.57, "mean_Å": 2.78}}, "charge_e": -1.45, "volume_Å³": 23.2, "moment_μB": 0.0}, "jump_Å": 2.8, "neighbours_left_behind": 6, "other_atoms_that_moved_over_1_Å": [], "band": [[0.0, 0.0], [0.1, 0.1], [0.8, 0.3], [1.4, 0.56], [2.0, 0.4], [2.5, 0.34], [2.7, 0.22], [2.8, 0.1]], "moved_with_spin": false, "rise_in_the_cell's_pressure_from_start_to_top_GPa": -0.06, "estimated_change_at_a_relaxed_volume_eV": {"barrier": 0.0}}}, {"hop": 2, "cell": 1, "between_sites_of": "Ru", "barrier_eV": {"r²SCAN": 1.02, "PBEsol": 1.01}, "end_over_start_eV": {"r²SCAN": 0.64, "PBEsol": 0.66, "RPBE": 0.61}, "vacancy's_formation_energy_with_no_guest_eV": {"r²SCAN": 0.53, "PBEsol": 0.53, "RPBE": 0.5}, "log10_of_the_hop's_rate_per_s": {"100 °C": {"r²SCAN": -0.8, "PBEsol": -0.8, "RPBE": 0.0, "spread": 0.8}, "400 °C": {"r²SCAN": 5.5, "PBEsol": 5.6, "RPBE": 6.0, "spread": 0.5}}, "in_r²SCAN": {"at_the_start": {"neighbours": {"Ru": {"count": 2, "shortest_Å": 2.99, "mean_Å": 2.99}, "Zr": {"count": 7, "shortest_Å": 2.6, "mean_Å": 2.77}}, "charge_e": -1.8, "volume_Å³": 25.2, "moment_μB": 0.0, "atoms_near": "Zr -0.51 -2.49 0.54; Zr 1.91 1.87 -0.18; Zr -2.38 -0.36 -1.28; Zr -1.47 0.33 2.31; Zr 1.82 -0.73 1.99; Zr 1.19 -0.65 -2.45; Ru 2.30 -1.88 -0.35; Ru 0.62 2.14 2.00; Zr -1.56 2.64 -0.18"}, "at_the_top": {"neighbours": {"Ru": {"count": 2, "shortest_Å": 3.12, "mean_Å": 3.24}, "Zr": {"count": 8, "shortest_Å": 2.54, "mean_Å": 3.0}}, "charge_e": -1.71, "volume_Å³": 26.5, "moment_μB": 0.0, "atoms_near": "Zr -1.57 1.82 0.84; Zr -2.18 -1.37 -0.39; Zr 2.38 0.80 0.73; Zr 1.35 -1.69 -1.53; Ru 0.88 1.07 2.79; Zr -1.12 0.28 -3.07; Zr -1.19 -0.69 3.05; Ru 1.02 3.18 0.45; Zr 1.95 1.41 -2.36; Ru -3.18 0.96 -1.12"}, "moving_most_across_the_top": "the guest", "at_the_end": {"neighbours": {"Ru": {"count": 3, "shortest_Å": 3.1, "mean_Å": 3.19}, "Zr": {"count": 7, "shortest_Å": 2.61, "mean_Å": 2.76}}, "charge_e": -1.76, "volume_Å³": 24.7, "moment_μB": 0.0}, "jump_Å": 2.72, "neighbours_left_behind": 5, "other_atoms_that_moved_over_1_Å": [], "band": [[0.0, 0.0], [0.2, 0.08], [0.6, 0.47], [1.0, 0.94], [1.4, 1.07], [1.9], [2.3, 0.77], [2.5, 0.69], [2.7, 0.61]], "moved_with_spin": false, "rise_in_the_cell's_pressure_from_start_to_top_GPa": -0.06, "estimated_change_at_a_relaxed_volume_eV": {"barrier": 0.0}}}, {"hop": 3, "cell": 2, "between_sites_of": "Zr", "barrier_eV": {"r²SCAN": 0.62, "PBEsol": 0.72, "RPBE": 0.61}, "end_over_start_eV": {"r²SCAN": 0.01, "PBEsol": 0.06, "RPBE": 0.05}, "substitution_energy_eV": {"r²SCAN": 1.95, "PBEsol": 1.91, "RPBE": 1.81}, "binding_to_the_vacancy_eV": {"r²SCAN": -0.16, "PBEsol": -0.1, "RPBE": -0.12}, "activation_over_the_host's_own_atom_eV": {"r²SCAN": 0.44, "PBEsol": 0.51, "RPBE": 0.4}, "barrier_of_the_host's_own_atom_eV": {"r²SCAN": 0.35, "PBEsol": 0.32, "RPBE": 0.33}, "vacancy's_formation_energy_with_no_guest_eV": {"r²SCAN": 3.12, "PBEsol": 3.28, "RPBE": 2.94}, "log10_of_the_hop's_rate_per_s": {"100 °C": {"r²SCAN": 4.5, "PBEsol": 3.2, "RPBE": 4.6, "spread": 1.4}, "400 °C": {"r²SCAN": 8.5, "PBEsol": 7.8, "RPBE": 8.6, "spread": 0.8}}, "in_r²SCAN": {"with_no_vacancy": {"distance_from_the_site_Å": 0.2, "neighbours": {"Ru": {"count": 7, "shortest_Å": 2.56, "mean_Å": 2.89}, "Zr": {"count": 6, "shortest_Å": 2.9, "mean_Å": 3.12}}, "charge_e": -0.59, "volume_Å³": 19.4, "moment_μB": 0.0}, "at_the_start": {"neighbours": {"Ru": {"count": 6, "shortest_Å": 2.58, "mean_Å": 2.74}, "Zr": {"count": 5, "shortest_Å": 2.86, "mean_Å": 3.08}}, "charge_e": -0.49, "volume_Å³": 19.2, "moment_μB": 0.0, "atoms_near": "Ru -1.69 1.90 0.46; Ru 0.47 -2.03 -1.68; Ru 2.60 0.75 -0.03; Ru 1.38 0.71 -2.28; Ru -2.78 -0.48 -0.16; Zr 0.52 2.13 1.83; Ru 1.70 -0.27 2.29; Zr 0.32 2.77 -1.24; Zr -1.88 0.81 -2.32; Zr 2.13 -2.19 0.62; Zr -1.43 -2.94 0.28; Ru 0.01 -2.36 2.42"}, "at_the_top": {"neighbours": {"Ru": {"count": 5, "shortest_Å": 2.46, "mean_Å": 2.68}, "Zr": {"count": 4, "shortest_Å": 2.75, "mean_Å": 3.11}}, "charge_e": -0.44, "volume_Å³": 20.2, "moment_μB": 0.0, "atoms_near": "Ru -2.17 -0.19 -1.14; Ru 0.69 -2.16 1.32; Ru 2.43 0.06 1.15; Zr 1.10 2.45 0.63; Ru 0.35 0.11 2.75; Ru -1.15 2.47 -0.82; Zr -0.83 -2.79 -0.83; Zr -1.60 1.78 2.28; Zr 2.67 -1.97 -0.47; Ru 3.01 0.99 -1.28; Ru 1.09 -1.81 -2.84"}, "moving_most_across_the_top": "the guest", "at_the_end": {"neighbours": {"Ru": {"count": 8, "shortest_Å": 2.54, "mean_Å": 2.79}, "Zr": {"count": 4, "shortest_Å": 2.93, "mean_Å": 3.17}}, "charge_e": -0.37, "volume_Å³": 18.7, "moment_μB": 0.0}, "jump_Å": 2.47, "neighbours_left_behind": 6, "other_atoms_that_moved_over_1_Å": [], "band": [[0.0, 0.0], [0.1, 0.1], [0.7, 0.41], [1.3, 0.54], [1.9, 0.35], [2.3, 0.1], [2.5, 0.01]], "moved_with_spin": false, "rise_in_the_cell's_pressure_from_start_to_top_GPa": 0.14, "estimated_change_at_a_relaxed_volume_eV": {"barrier": 0.02}}}, {"hop": 4, "cell": 3, "between_sites_of": "Ru", "barrier_eV": {"r²SCAN": 1.46, "PBEsol": 1.49, "RPBE": 1.38}, "end_over_start_eV": {"r²SCAN": 1.15, "PBEsol": 1.17, "RPBE": 1.05}, "vacancy's_formation_energy_with_no_guest_eV": {"PBEsol": 0.85, "RPBE": 0.92}, "log10_of_the_hop's_rate_per_s": {"100 °C": {"r²SCAN": -6.8, "PBEsol": -7.3, "RPBE": -5.8, "spread": 1.5}, "400 °C": {"r²SCAN": 2.2, "PBEsol": 2.0, "RPBE": 2.8, "spread": 0.8}}, "in_r²SCAN": {"at_the_start": {"neighbours": {"Ru": {"count": 2, "shortest_Å": 2.86, "mean_Å": 2.86}, "Zr": {"count": 8, "shortest_Å": 2.64, "mean_Å": 2.84}}, "charge_e": -1.98, "volume_Å³": 24.8, "moment_μB": 0.0, "atoms_near": "Zr 0.69 -1.86 1.73; Zr 2.03 0.93 1.48; Zr -2.33 -0.84 1.11; Zr -1.88 0.18 -1.95; Zr 2.31 -0.73 -1.46; Zr 0.61 2.13 -1.78; Ru -2.13 1.85 0.45; Ru 0.37 2.76 0.68; Zr -0.61 -2.61 -1.35; Zr -0.69 0.85 3.12"}, "at_the_top": {"neighbours": {"Ru": {"count": 1, "shortest_Å": 3.25, "mean_Å": 3.25}, "Zr": {"count": 7, "shortest_Å": 2.5, "mean_Å": 2.89}}, "charge_e": -1.75, "volume_Å³": 26.7, "moment_μB": 0.0, "atoms_near": "Zr -1.03 -2.27 0.18; Zr -2.44 0.63 -0.43; Zr 2.60 -0.14 0.06; Zr 0.15 2.60 -0.26; Zr 1.23 1.27 2.66; Zr -1.10 -1.02 -2.84; Ru 1.10 0.58 -3.00; Zr -2.45 -0.33 2.57"}, "moving_most_across_the_top": "the guest", "at_the_end": {"neighbours": {"Ru": {"count": 1, "shortest_Å": 2.48, "mean_Å": 2.48}, "Zr": {"count": 7, "shortest_Å": 2.6, "mean_Å": 2.84}}, "charge_e": -1.84, "volume_Å³": 26.3, "moment_μB": 0.0}, "jump_Å": 2.76, "neighbours_left_behind": 6, "other_atoms_that_moved_over_1_Å": [], "band": [[0.0, 0.0], [0.0, 0.07], [0.1, 0.26], [0.3, 0.51], [0.9, 1.19], [1.7, 1.43], [2.1, 1.4], [2.6, 1.31], [2.7, 1.24], [2.8, 1.18]], "moved_with_spin": false, "rise_in_the_cell's_pressure_from_start_to_top_GPa": 0.05, "estimated_change_at_a_relaxed_volume_eV": {"barrier": 0.0}}}], "run_times": ["r²SCAN relaxations and elastic bands in our DFT code, for a hop into a vacancy (99 atoms): 54 s on one H100.", "searches for lower electronic states, and single points in r²SCAN, PBEsol and RPBE, in our DFT code, 8 runs (99 to 100 atoms): 41 to 120 s each on one H200.", "r²SCAN relaxations and elastic bands in our DFT code, for a hop into a vacancy, 4 runs (99 atoms): 30 to 33 s each on one H200.", "a search for paths on the learned potential PET-MAD-S 1.6 (99 atoms): 320 s on 4 vCPUs (Intel Xeon).", "r²SCAN relaxations in our DFT code, of a guest on the host's site (100 atoms): 307 s on 8 vCPUs (AMD EPYC).", "r²SCAN relaxation of an element's crystal in our DFT code, 2 runs (2 atoms): 12 s each on 8 vCPUs (AMD EPYC).", "PBEsol relaxation of an element's crystal in our DFT code, 2 runs (2 atoms): 8 to 9 s each on 8 vCPUs (AMD EPYC).", "RPBE relaxation of an element's crystal in our DFT code, 2 runs (2 atoms): 8 to 9 s each on 8 vCPUs (AMD EPYC).", "searches for lower electronic states, and single points in r²SCAN, PBEsol and RPBE, in our DFT code (100 atoms): 48 s on one H100."]}